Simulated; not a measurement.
{"material": "amorphous Hf₀.₆Ti₀.₄O₁.₄₅N₀.₃₆ on monolayer MoS₂", "family": "amorphous insulators on monolayer channels", "design": {"channel": "MoS2", "host": "Hf", "guest": "Ti", "share": 0.4, "nitrogen": 0.2}, "what": "one periodic stack of amorphous Hf₀.₆Ti₀.₄O₁.₄₅N₀.₃₆ and monolayer MoS₂, with two interfaces", "formula": "Hf24Mo12Ti16H8N16O60S24", "method": "A stack is periodic, with one perfect trigonal prismatic sheet of 12 formula units between the two faces of a film of the insulator. The film was melted and quenched alone by the learned potential PET-MAD, with every mass set to 25 u, and four hydrogens on each face, which extra anions balance (two H₂O in an oxide). Restraints kept it within 21 Å, the anions apart, and each hydrogen on an anion near its face. That potential, with D3's dispersion, laid the sheet on the film and set the stack's height. Then r²SCAN+rVV10 relaxed its atoms for up to about eight steps at Γ, and r²SCAN at one other k-point lined up the sheet and the film's middle by the potentials at their atoms. The insulator's edges are medians over 6 cells of the glass alone, which PET-MAD quenched and r²SCAN relaxed. They are from PBE0 with 1/ε∞ of exact exchange, in one snapshot of PET-MAD's zero-point and 300 K vibrations. The sheet is cut from the 2H crystal, as r²SCAN+rVV10 relaxes that. Its edges are the free sheet's in HSE06, each moved as spin–orbit coupling moves r²SCAN's. The code is our DFT code, but for the crystal, the spin–orbit shifts and the glass's ε∞, which are VASP's.", "check_against_measurements": {"summary": "This method failed its check, against 20 barriers for holes by photoemission on MoS₂ and WS₂ of one or more layers. A change of insulator was 1.31 eV off (root mean square), where 0.5 was allowed and predicting no change gives 1.28. The values were 1.0 eV off, and the worst, one each of TiO₂ and ZnO, 2.5 eV. Three changes of channel on silica were 0.95 eV off, against 0.57. Six conduction edges by internal photoemission were from 0.4 eV too low to 1.4 eV too high. These figures are from before hydrogen was tethered to the anions in the melt. The channel's gap, which the barrier for electrons subtracts, is unchecked, as are the density, the permittivity and the bonds.", "properties": {}}, "caveats": ["The barriers rest on the dipoles of the film's faces, which the potential and the assumed amount of hydrogen set, and the standard errors leave that out. The potential feels no long-range field, and nothing keeps a film unpolarised. So a stack's barriers are for the film's middle, between faces whose own can differ by 2 eV. An insulator that is grown on a sheet may meet it quite differently, and its screening of the sheet's gap isn't included.", "A stack has a gap if r²SCAN gives it over 0.3 eV at its one k-point. The others are averaged in, and the mean is unsound if they are the majority.", "By our own rule, a cell is partly crystallised if its cations' strongest Bragg peak is over half a perfect crystal's. Glassy ones have 0.15 to 0.4 of it, and some lie between.", "The hybrid's gaps of these glasses can miss those of real films by about 2 eV either way. Silica's is 9.9 eV against a measured 8.9 (Afanas'ev and Stesmans, 2000).", "The quick quench leaves defects in some films, such as molecules of water, or silicon with under four anions."], "against_photoemission": "This very pair wasn't compared. In the check's Hf₀.₆₄Al₀.₃₆O₁.₈₂ on multilayer MoS₂, the barrier for holes is 0.34 eV below one group's measured value. In the check's HfO₂ on multilayer MoS₂, the barrier for holes is 0.19 eV above the median of 2 series of measurements (whose values span 0.2 eV). Nitrogen moves the valence edge, and this design may miss by another amount.", "this_stack": {"electron_barrier_ev": 1.382, "hole_barrier_ev": 0.555, "r2scan_gap_at_one_k_point_ev": 1.855}, "mean_of_all_stacks": {"electron_barrier_ev": 1.142, "hole_barrier_ev": 0.796, "percent_with_a_gap": 100.0}, "partly_crystallised": false, "strongest_bragg_peak_of_the_cations": 0.232, "closest_pair_across_without_hydrogen": {"atoms": "S–O", "angstrom": 2.94}, "hydrogens_on_no_anion": 0, "oxygens_with_two_or_more_hydrogens": 0, "quench_ps": 14.1, "structure_from_learned_potential": {"lattice_angstrom": [[11.0, 0.0, 0.0], [-5.5, 9.526, 0.0], [0.0, 0.0, 23.223]], "sites_fractional": [["Mo", 0.2069, 0.6618, 0.068], ["S", 0.8737, 0.3284, 0.9999], ["S", 0.8733, 0.3265, 0.133], ["Mo", 0.3725, 0.9943, 0.0682], ["S", 0.0408, 0.6622, 0.0008], ["S", 0.0398, 0.6606, 0.135], ["Mo", 0.2063, 0.1617, 0.0682], ["S", 0.8746, 0.8284, 0.0002], ["S", 0.8732, 0.8283, 0.1341], ["Mo", 0.3727, 0.4954, 0.068], ["S", 0.0414, 0.1625, 0.0004], ["S", 0.0393, 0.1619, 0.1347], ["Mo", 0.5392, 0.8289, 0.067], ["S", 0.2068, 0.4961, 0.0007], ["S", 0.2055, 0.4949, 0.1351], ["Mo", 0.5392, 0.3279, 0.0676], ["S", 0.2053, 0.9941, 0.0019], ["S", 0.2058, 0.9949, 0.1354], ["Mo", 0.7066, 0.6617, 0.0667], ["S", 0.3722, 0.3288, 0.0014], ["S", 0.3739, 0.329, 0.1349], ["Mo", 0.8742, 0.9954, 0.0668], ["S", 0.5387, 0.6615, 0.0002], ["S", 0.5421, 0.6638, 0.1337], ["Mo", 0.7064, 0.1616, 0.0667], ["S", 0.3719, 0.8284, 0.0006], ["S", 0.3737, 0.8283, 0.1346], ["Mo", 0.8731, 0.4943, 0.0672], ["S", 0.5391, 0.1608, 0.0013], ["S", 0.5407, 0.1621, 0.1345], ["Mo", 0.0401, 0.8279, 0.0681], ["S", 0.7056, 0.4939, 0.0001], ["S", 0.7066, 0.4957, 0.1335], ["Mo", 0.0406, 0.3284, 0.0671], ["S", 0.7063, 0.995, 0.0001], ["S", 0.7083, 0.9966, 0.1327], ["O", 0.258, 0.3346, 0.2696], ["Hf", 0.3608, 0.5093, 0.7937], ["O", 0.7101, 0.06, 0.6682], ["N", 0.8385, 0.0319, 0.5787], ["Ti", 0.7653, 0.0022, 0.3094], ["O", 0.2935, 0.4729, 0.628], ["O", 0.0109, 0.4403, 0.4526], ["Ti", 0.9715, 0.6429, 0.6066], ["O", 0.9001, 0.4859, 0.3531], ["Ti", 0.6536, 0.7358, 0.7552], ["O", 0.1781, 0.0301, 0.3064], ["N", 0.5253, 0.5546, 0.457], ["Hf", 0.3971, 0.3865, 0.6703], ["O", 0.9385, 0.6258, 0.4538], ["N", 0.3964, 0.7478, 0.6218], ["Hf", 0.9422, 0.3209, 0.375], ["O", 0.6535, 0.7414, 0.5774], ["O", 0.0572, 0.4137, 0.306], ["Hf", 0.5549, 0.3784, 0.4105], ["O", 0.8281, 0.2454, 0.5235], ["O", 0.5963, 0.5045, 0.2591], ["O", 0.6521, 0.8774, 0.3616], ["O", 0.3093, 0.8241, 0.8267], ["O", 0.1173, 0.612, 0.6451], ["Ti", 0.9499, 0.9858, 0.4282], ["O", 0.7393, 0.2966, 0.4261], ["Hf", 0.1339, 0.4314, 0.6831], ["O", 0.0718, 0.6282, 0.5405], ["Hf", 0.2678, 0.9672, 0.3707], ["O", 0.995, 0.0374, 0.7085], ["O", 0.5716, 0.9841, 0.559], ["N", 0.232, 0.6024, 0.7412], ["O", 0.5185, 0.72, 0.8116], ["O", 0.4836, 0.8704, 0.7203], ["O", 0.5121, 0.5731, 0.7227], ["O", 0.8177, 0.911, 0.2563], ["O", 0.4833, 0.6264, 0.3535], ["O", 0.274, 0.176, 0.6462], ["O", 0.1529, 0.3419, 0.4036], ["O", 0.2235, 0.5206, 0.8491], ["O", 0.8433, 0.4355, 0.2428], ["Hf", 0.161, 0.6791, 0.4519], ["O", 0.0031, 0.8325, 0.6201], ["Ti", 0.7308, 0.4799, 0.2949], ["O", 0.6397, 0.2228, 0.623], ["O", 0.6107, 0.3152, 0.3331], ["Ti", 0.9085, 0.6458, 0.7543], ["O", 0.252, 0.9079, 0.4574], ["Ti", 0.8406, 0.0475, 0.7166], ["O", 0.3861, 0.369, 0.3674], ["O", 0.9409, 0.2614, 0.6918], ["Hf", 0.1748, 0.2115, 0.3443], ["O", 0.2989, 0.6559, 0.3975], ["N", 0.963, 0.0915, 0.3418], ["O", 0.728, 0.8439, 0.6891], ["O", 0.6457, 0.4103, 0.4924], ["Hf", 0.6156, 0.5575, 0.5378], ["Hf", 0.6084, 0.8724, 0.6247], ["O", 0.0531, 0.3671, 0.5861], ["O", 0.7066, 0.5634, 0.3721], ["O", 0.9232, 0.1465, 0.449], ["Hf", 0.0778, 0.3132, 0.5027], ["O", 0.3323, 0.7672, 0.511], ["O", 0.7784, 0.6903, 0.7824], ["Hf", 0.9642, 0.8885, 0.2934], ["Hf", 0.5334, 0.9256, 0.7976], ["N", 0.8928, 0.8312, 0.3774], ["Ti", 0.6725, 0.3994, 0.6509], ["N", 0.3018, 0.9418, 0.6607], ["Hf", 0.2415, 0.6003, 0.5713], ["O", 0.2482, 0.7226, 0.2726], ["Ti", 0.4327, 0.958, 0.5027], ["O", 0.9752, 0.5609, 0.8027], ["O", 0.7374, 0.9711, 0.7834], ["O", 0.0674, 0.7987, 0.7394], ["O", 0.4378, 0.9667, 0.3433], ["O", 0.5399, 0.1052, 0.8066], ["O", 0.4278, 0.3824, 0.8184], ["N", 0.9137, 0.6815, 0.2867], ["N", 0.5455, 0.4267, 0.6065], ["Hf", 0.8323, 0.2229, 0.6119], ["O", 0.17, 0.0827, 0.4131], ["Hf", 0.4234, 0.1266, 0.6253], ["O", 0.843, 0.5659, 0.6816], ["Ti", 0.1668, 0.6232, 0.8101], ["Hf", 0.7406, 0.0345, 0.4989], ["Ti", 0.2237, 0.0802, 0.4922], ["O", 0.4207, 0.6269, 0.2532], ["N", 0.258, 0.5051, 0.4968], ["Hf", 0.8735, 0.8666, 0.5617], ["N", 0.3671, 0.1532, 0.8836], ["Hf", 0.1426, 0.9821, 0.6943], ["N", 0.5817, 0.9331, 0.2581], ["Hf", 0.0486, 0.5897, 0.2866], ["Hf", 0.4426, 0.2168, 0.7881], ["N", 0.7773, 0.8692, 0.4723], ["Ti", 0.6006, 0.1375, 0.3881], ["Hf", 0.6699, 0.7223, 0.4036], ["O", 0.8255, 0.6483, 0.5516], ["O", 0.8442, 0.4413, 0.5925], ["O", 0.7562, 0.1643, 0.3364], ["O", 0.2401, 0.3608, 0.7311], ["Ti", 0.337, 0.5126, 0.4242], ["Ti", 0.3076, 0.7772, 0.6811], ["O", 0.3735, 0.0869, 0.5399], ["O", 0.4405, 0.1607, 0.4147], ["N", 0.5712, 0.009, 0.4477], ["Hf", 0.8417, 0.4375, 0.5], ["N", 0.5299, 0.307, 0.7071], ["N", 0.1236, 0.7526, 0.3686], ["Ti", 0.4431, 0.5018, 0.2893], ["O", 0.0363, 0.9511, 0.5023], ["O", 0.2596, 0.0775, 0.7636], ["O", 0.2056, 0.2252, 0.5118], ["Hf", 0.4214, 0.7694, 0.3147], ["Ti", 0.9287, 0.6703, 0.3788], ["H", 0.5942, 0.8911, 0.2212], ["H", 0.5526, 0.0044, 0.2472], ["H", 0.8237, 0.3396, 0.2433], ["H", 0.1991, 0.358, 0.2466], ["H", 0.4472, 0.2081, 0.9117], ["H", 0.2775, 0.8883, 0.8148], ["H", 0.3259, 0.051, 0.8949], ["H", 0.2943, 0.1816, 0.8927]]}, "structure_after_r2scan": {"lattice_angstrom": [[11.0, 0.0, 0.0], [-5.5, 9.526, 0.0], [0.0, 0.0, 23.223]], "sites_fractional": [["Mo", 0.2383, 0.6576, 0.0704], ["S", 0.9069, 0.3256, 0.0022], ["S", 0.9059, 0.3236, 0.1364], ["Mo", 0.4057, 0.9912, 0.0704], ["S", 0.0722, 0.6581, 0.0031], ["S", 0.0705, 0.6555, 0.1384], ["Mo", 0.2393, 0.1584, 0.0708], ["S", 0.9074, 0.8249, 0.0026], ["S", 0.9058, 0.8257, 0.1374], ["Mo", 0.4064, 0.4931, 0.0709], ["S", 0.0745, 0.1589, 0.0025], ["S", 0.072, 0.1579, 0.1376], ["Mo", 0.5725, 0.8252, 0.0693], ["S", 0.2402, 0.4924, 0.003], ["S", 0.2381, 0.4912, 0.1377], ["Mo", 0.5724, 0.3256, 0.0701], ["S", 0.2377, 0.99, 0.0042], ["S", 0.2394, 0.9913, 0.1382], ["Mo", 0.7392, 0.6591, 0.0694], ["S", 0.4054, 0.3268, 0.004], ["S", 0.4062, 0.3256, 0.1381], ["Mo", 0.9071, 0.992, 0.0693], ["S", 0.5717, 0.658, 0.0024], ["S", 0.5749, 0.6608, 0.1372], ["Mo", 0.7396, 0.1586, 0.069], ["S", 0.4045, 0.8245, 0.0026], ["S", 0.4051, 0.8239, 0.1369], ["Mo", 0.905, 0.491, 0.0699], ["S", 0.5716, 0.1582, 0.0028], ["S", 0.5738, 0.1589, 0.1372], ["Mo", 0.072, 0.8238, 0.071], ["S", 0.7386, 0.4914, 0.0023], ["S", 0.7387, 0.4933, 0.1363], ["Mo", 0.0732, 0.3248, 0.0697], ["S", 0.7397, 0.9916, 0.0018], ["S", 0.7411, 0.9931, 0.1354], ["O", 0.2389, 0.3493, 0.2704], ["Hf", 0.3504, 0.5093, 0.7924], ["O", 0.7018, 0.0618, 0.6682], ["N", 0.8255, 0.032, 0.5778], ["Ti", 0.7574, 0.004, 0.3087], ["O", 0.2847, 0.4743, 0.626], ["O", 0.0015, 0.4414, 0.4522], ["Ti", 0.9621, 0.6439, 0.6055], ["O", 0.8854, 0.4855, 0.3533], ["Ti", 0.6434, 0.7353, 0.7537], ["O", 0.1672, 0.0308, 0.3056], ["N", 0.5129, 0.5527, 0.4552], ["Hf", 0.3857, 0.387, 0.6685], ["O", 0.9274, 0.6261, 0.453], ["N", 0.3846, 0.7494, 0.6205], ["Hf", 0.9284, 0.3191, 0.3766], ["O", 0.6409, 0.742, 0.5768], ["O", 0.0449, 0.4142, 0.3067], ["Hf", 0.5418, 0.3796, 0.4091], ["O", 0.8193, 0.2466, 0.5237], ["O", 0.5825, 0.4949, 0.2588], ["O", 0.6396, 0.876, 0.3591], ["O", 0.3007, 0.8268, 0.823], ["O", 0.1076, 0.6134, 0.6444], ["Ti", 0.9372, 0.9848, 0.4278], ["O", 0.7344, 0.2909, 0.4263], ["Hf", 0.1246, 0.4329, 0.6811], ["O", 0.0617, 0.6313, 0.5394], ["Hf", 0.2569, 0.967, 0.37], ["O", 0.9873, 0.0382, 0.7075], ["O", 0.5588, 0.9847, 0.5586], ["N", 0.225, 0.604, 0.7399], ["O", 0.5093, 0.7205, 0.8101], ["O", 0.4778, 0.8683, 0.7176], ["O", 0.5016, 0.5732, 0.7214], ["O", 0.8059, 0.9085, 0.2553], ["O", 0.4692, 0.6247, 0.3524], ["O", 0.2655, 0.1751, 0.6457], ["O", 0.1425, 0.3407, 0.4029], ["O", 0.2145, 0.5243, 0.8478], ["O", 0.8368, 0.4309, 0.2442], ["Hf", 0.1499, 0.6796, 0.4508], ["O", 0.9947, 0.8339, 0.6194], ["Ti", 0.7235, 0.4792, 0.295], ["O", 0.6319, 0.2252, 0.6232], ["O", 0.6044, 0.3141, 0.3344], ["Ti", 0.9006, 0.6473, 0.7531], ["O", 0.2398, 0.9072, 0.4559], ["Ti", 0.8323, 0.0479, 0.7162], ["O", 0.376, 0.3667, 0.3646], ["O", 0.9336, 0.2622, 0.6908], ["Hf", 0.1654, 0.2118, 0.3429], ["O", 0.2868, 0.6558, 0.3965], ["N", 0.9516, 0.0907, 0.3413], ["O", 0.7201, 0.8448, 0.6882], ["O", 0.6379, 0.4139, 0.49], ["Hf", 0.6039, 0.5586, 0.5369], ["Hf", 0.5967, 0.8737, 0.6249], ["O", 0.0437, 0.3688, 0.5854], ["O", 0.6939, 0.5637, 0.3706], ["O", 0.9128, 0.1478, 0.4479], ["Hf", 0.068, 0.313, 0.5025], ["O", 0.3217, 0.7664, 0.5093], ["O", 0.7702, 0.6916, 0.7811], ["Hf", 0.9525, 0.8876, 0.2924], ["Hf", 0.5251, 0.9262, 0.7953], ["N", 0.8809, 0.8305, 0.3762], ["Ti", 0.6635, 0.4015, 0.6505], ["N", 0.2964, 0.9457, 0.66], ["Hf", 0.2305, 0.6016, 0.5698], ["O", 0.2413, 0.7182, 0.2709], ["Ti", 0.4209, 0.9573, 0.5016], ["O", 0.9639, 0.5592, 0.8008], ["O", 0.7292, 0.9733, 0.783], ["O", 0.0617, 0.7991, 0.7384], ["O", 0.426, 0.9661, 0.3419], ["O", 0.5327, 0.1062, 0.803], ["O", 0.4171, 0.3825, 0.8179], ["N", 0.9016, 0.6804, 0.285], ["N", 0.5352, 0.4256, 0.6048], ["Hf", 0.8231, 0.2227, 0.6118], ["O", 0.1586, 0.0832, 0.4125], ["Hf", 0.4163, 0.129, 0.623], ["O", 0.8354, 0.5679, 0.6804], ["Ti", 0.1572, 0.6255, 0.8078], ["Hf", 0.7285, 0.0369, 0.498], ["Ti", 0.2104, 0.0784, 0.4914], ["O", 0.4298, 0.6404, 0.2506], ["N", 0.2475, 0.5042, 0.496], ["Hf", 0.8624, 0.866, 0.5623], ["N", 0.3693, 0.1525, 0.8836], ["Hf", 0.1368, 0.9849, 0.6944], ["N", 0.576, 0.9427, 0.2568], ["Hf", 0.0416, 0.5937, 0.2883], ["Hf", 0.4356, 0.2191, 0.7871], ["N", 0.7646, 0.87, 0.4707], ["Ti", 0.5906, 0.1388, 0.3862], ["Hf", 0.6577, 0.7222, 0.4025], ["O", 0.8138, 0.6504, 0.5511], ["O", 0.8344, 0.4437, 0.5908], ["O", 0.7459, 0.1645, 0.3353], ["O", 0.23, 0.3624, 0.7295], ["Ti", 0.3238, 0.5124, 0.423], ["Ti", 0.2978, 0.7782, 0.6803], ["O", 0.3608, 0.086, 0.5384], ["O", 0.4304, 0.1608, 0.4135], ["N", 0.5583, 0.0083, 0.4465], ["Hf", 0.8306, 0.4362, 0.4991], ["N", 0.5204, 0.3109, 0.7059], ["N", 0.1122, 0.7503, 0.3666], ["Ti", 0.4338, 0.5043, 0.2875], ["O", 0.0225, 0.9516, 0.5021], ["O", 0.2513, 0.0788, 0.7642], ["O", 0.1949, 0.225, 0.5112], ["Hf", 0.4161, 0.7731, 0.3132], ["Ti", 0.9173, 0.6705, 0.3787], ["H", 0.588, 0.9024, 0.2194], ["H", 0.5467, 0.0147, 0.2475], ["H", 0.8245, 0.3387, 0.2519], ["H", 0.1752, 0.3864, 0.2644], ["H", 0.4512, 0.2071, 0.9109], ["H", 0.2682, 0.8907, 0.8111], ["H", 0.3309, 0.0495, 0.893], ["H", 0.295, 0.1776, 0.8943]]}, "definitions": "The barrier for holes is the channel's valence edge less the insulator's, and that for electrons is the insulator's conduction edge less the channel's. By our own rule, the glass's valence edge passes over one filled level for every 20 anions, which in oxides usually puts it 0.2 to 0.7 eV under the highest, and with nitrogen can put it further. Its conduction edge passes over up to as many empty levels that are spread over fewer than ten atoms.", "run_times": ["r²SCAN and HSE06 on the channel in our DFT code, 2 runs (3 to 12 atoms): 8 to 30 s each on 16 vCPUs (AMD EPYC, Intel Xeon).", "melt, quench and vibrations of the glass with PET-MAD, 6 runs (104 atoms): 2,170 to 2,314 s each on 4 vCPUs (AMD EPYC).", "r²SCAN relaxation of the glass in our DFT code, 6 runs (104 atoms): 270 to 651 s each on 16 vCPUs (AMD EPYC, Intel Xeon).", "levels of the glass in our DFT code, once with HSE06 and twice with dielectric-dependent PBE0, 6 runs (104 atoms): 491 to 787 s each on 16 vCPUs (AMD EPYC).", "melt and quench of the film with PET-MAD, 16 runs (124 atoms): 1,857 to 2,975 s each on 4 vCPUs (AMD EPYC).", "relaxation of the sheet on the film with PET-MAD and D3, 16 runs (160 atoms): 439 to 855 s each on 4 vCPUs (AMD EPYC).", "r²SCAN+rVV10 relaxation of the stack in our DFT code, 16 runs (160 atoms): 104 to 198 s each on 16 vCPUs (AMD EPYC, Intel Xeon)."]}